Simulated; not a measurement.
{"formula": "Tb5Br8", "space_group": "C2/m", "property": "relaxed structure and formation energy", "method": {"name": "r²SCAN+rVV10", "program": "our DFT code", "known_error": "On compounds with a large volume per atom in our tests, it missed measured formation enthalpies by 0.06 eV per atom and volumes by 1.7% on average. Its competing phases and elements may have used any of our builds. Put on one zero, their energies agreed within 0.13 meV per atom in nine of ten, but about one magnetic run in fifty ended in another state."}, "notes": ["DFT took every step of the relaxation. No distortion of lower symmetry was looked for, except any that an order of spins or orbitals brings, so the crystal may be unstable against one.", "The hull is built from a list of measured and predicted phases of these elements, in the same method. Most of those were relaxed by a learned potential and then loosely by DFT, which in a few left the potential's cell as it was.", "The states at the Fermi level are averaged over about 0.1 eV.", "A label such as Tb1 counts that element's sites, in the structure's order.", "Our list of phases has no other structure of this formula, so none was compared.", "Tb is calculated as trivalent, with its 4f electrons held in the core, so their moment and levels are left out. Its PAW file is pslibrary's, regenerated with an added f projector that was set by agreement with VASP.", "Holding 4f in the core leaves false steps in formation energy from one lanthanide to the next. The energy above the hull mostly cancels these steps. A frozen 4f shell overstates the lanthanides' contraction.", "Without a U, r²SCAN+rVV10 can turn an insulating oxide or halide with moments into a metal.", "r²SCAN+rVV10 can give a metal moments that are too large, or that the real one lacks, and can choose the wrong order."], "caution": "Some of these results are doubtful; see the notes after them.", "values": {"formation_energy_eV_per_atom": -1.749, "energy_above_hull_meV_per_atom": 61, "band_gap_eV": 0.0, "states_at_fermi_level_per_eV_per_atom": 0.32, "unenhanced_sommerfeld_coefficient_mJ_per_K2_per_mol_of_atoms": 0.75, "density_g_per_cm3": 6.04, "volume_Å3_per_atom": 30.33, "magnetic_order_without_4f_moments": "ferrimagnetic", "kind_of_order_is_decided_in_this_method": false, "net_moment_without_4f_moments_μB_per_formula_unit": 0.5, "dimensions_of_bonding": 3, "is_polar": false, "nearest_neighbours_Å": {"Tb–Br": 2.82}, "neighbours": {"Tb1": "6 Br (2 at 2.82 and 4 at 2.84 Å) [TbBr₆ octahedron, angles 86 to 94°]", "Tb2": "5 Br (4 at 2.90 and 1 at 3.15 Å) and 4 Tb at 3.53 Å", "Tb3": "4 Br (2 at 2.85 and 2 at 2.97 Å) and 4 Tb at 3.53 Å", "Br1": "3 Tb (1 at 2.82 and 2 at 2.97 Å)", "Br2 and Br3": "3 Tb at 2.85 to 2.90 Å", "Br4": "3 Tb (2 at 2.84 and 1 at 3.15 Å)"}, "lowest_mixture_of_other_formulas": [{"formula": "Tb2Br3", "space_group": "C2/m", "share_of_atoms": 0.769, "formation_energy_eV_per_atom": -1.769, "structure_is_by_analogy": true}, {"formula": "TbBr2", "space_group": "P6_3/mmc", "share_of_atoms": 0.231, "formation_energy_eV_per_atom": -1.946, "structure_is_by_analogy": true}], "energy_above_that_mixture_meV_per_atom": 61}, "measured": ["Measured: volume 30.01 Å³/atom (diffraction)."], "structure": {"cell": {"a": 19.773, "b": 3.87, "c": 13.875, "beta": 132.05}, "sites": [["Tb", "2a", 0, 0, 0], ["Tb", "4i", 0.149, 0, 0.662], ["Tb", "4i", 0.4835, 0, 0.6248], ["Br", "4i", 0.0381, 0, 0.2356], ["Br", "4i", 0.2901, 0, 0.4214], ["Br", "4i", 0.3251, 0, 0.1599], ["Br", "4i", 0.3613, 0, 0.8978]], "relaxed_in": "r²SCAN+rVV10", "before_relaxation": {"source": "a calculated one from the Materials Project", "space_group": "C2/m", "cell": {"a": 20.352, "b": 3.943, "c": 14.122, "beta": 131.64}, "sites": [["Tb", "2a", 0, 0, 0], ["Tb", "4i", 0.1412, 0, 0.6524], ["Tb", "4i", 0.4855, 0, 0.6234], ["Br", "4i", 0.0324, 0, 0.2305], ["Br", "4i", 0.2969, 0, 0.4256], ["Br", "4i", 0.3274, 0, 0.1683], ["Br", "4i", 0.3667, 0, 0.8976]]}}, "notes_on_the_results": {"notes": ["Its only moments lie outside the 4f shells of Tb. The real crystal's order would be set by the 4f moments, which are left out.", "Through its 6 Br, Tb1 shares edges with 2 Tb, and corners with 8 Tb (Tb–Br–Tb 133 to 136°). Through its 5 Br, Tb2 shares edges with 2 Tb, and corners with 6 Tb (Tb–Br–Tb 76 to 133°). Through its 4 Br, Tb3 shares corners with 8 Tb (Tb–Br–Tb 76 to 136°).", "Started from a learned potential's guess instead, DFT relaxes the crystal into another form, which isn't clearly lower.", "The formation energy is relative to hcp Tb (taken without spin, though weak 5d moments would lower that metal by about 20 meV per atom in r²SCAN with 4f frozen) and solid Br₂.", "The magnetic order is undecided, since the lowest states are too close to rank with confidence.", "In its magnetic order, a distortion shifts atoms by up to 0.01 Å, which is averaged out in the structure that is given."]}, "run_times": {"relaxation_and_ground_state": ["Our DFT code, r²SCAN+rVV10 single point, 2 runs (13 atoms, 24 k-points, spin-polarised): 30 to 36 s each on 4 vCPUs (AMD EPYC).", "Our DFT code, r²SCAN+rVV10 single point, 29 runs: from 6 s (13 atoms, 81 k-points, light settings) to 2.4 min (26 atoms, 160 k-points, spin-polarised) on 16 vCPUs (AMD EPYC), summing to 20 min.", "Our DFT code, r²SCAN+rVV10 relaxation, 6 runs: from 12 s (13 atoms, 96 k-points, 2 steps) to 76 s (26 atoms, 48 k-points, spin-polarised, 6 steps) on 16 vCPUs (AMD EPYC), summing to 4.0 min.", "Our DFT code, r²SCAN+rVV10 single point, 9 runs (spin-polarised): from 42 s (13 atoms, 81 k-points, light settings) to 4.0 min (26 atoms, 160 k-points) on 16 vCPUs (AMD EPYC), summing to 11 min.", "Our DFT code, r²SCAN+rVV10 relaxation (26 atoms, 60 k-points, spin-polarised, 6 steps): 11 min on 16 vCPUs (AMD EPYC).", "Our DFT code, r²SCAN+rVV10 single point with band energies, 2 runs (26 atoms, 160 k-points, spin-polarised): 2.7 min (bands at 24 k-points) and 3.5 min (bands at 111 k-points) on 16 vCPUs (AMD EPYC).", "Together these used 14 vCPU-hours."]}}